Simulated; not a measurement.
{"formula": "Rb2NaMnF6", "space_group": "I4/mmm", "property": "magnetocrystalline anisotropy and orbital moments", "method": {"name": "r²SCAN with spin–orbit coupling, in the projected form, by second variation", "program": "dft", "known_error": "Our tests hardly cover such a crystal, and so don't give its error. r²SCAN has no unique form for spins that can tilt. On 60 random magnets with small cells, in the DFT code but with older PAW data and coarser k-meshes, the spin–orbit part in its multicollinear form, which we trust less, differed from the projected form's by a median of 21%, and had the other sign for 6. In the projected form, second variation came within 10% of self-consistent runs for 56 of the 58 of those that had both."}, "notes": ["These values belong to the calculated collinear order, which may well not be the real one, and another order would have others.", "The anisotropy field is 2K/M, the magnetic hardness is √(K/μ₀M²), and the bound on the energy product is for a coercivity as large as that field.", "None of the insulators with first-row d³ or high-spin d⁵ ions that we set against measurement had a measured anisotropy over 0.3 meV per magnetic atom. Where the calculated one was larger, PBE and r²SCAN have differed by as much as a factor of two or three.", "The anisotropy is for 0 K, and includes the dipolar energy. We haven't tested the orbital moments against measurements.", "An element's sites are numbered as they come in the structure.", "The remaining notes are on the crystal's structure and ground state.", "In our tests on five chlorides and bromides, the gap in r²SCAN with a U was up to 1.5 eV too narrow. We have tested no fluoride, whose gap may be several eV too narrow.", "r²SCAN+U can choose the wrong magnetic order, or give one to a crystal that really has none."], "caution": "Some of these results are doubtful; see the notes after them.", "values": {"anisotropy_constant_MJ_per_m3": 0.77, "anisotropy_energy_meV_per_magnetic_atom": 0.72, "easy_axis": "c", "direction_is_clear_of_the_known_error": null, "anisotropy_field_T": 6.2, "magnetic_hardness_parameter": 3.17, "bound_on_the_energy_product_kJ_per_m3": 19, "spin_magnetisation_T": 0.31, "orbital_moments_μB": {"spins along c": {"Mn": -0.026}, "spins along a": {"Mn": -0.004}}}, "structure": {"cell": {"a": 5.879, "c": 8.704}, "sites": [["Rb", "4d", 0, 0.5, 0.25], ["Na", "2a", 0, 0, 0], ["Mn", "2b", 0, 0, 0.5], ["F", "4e", 0, 0, 0.2587], ["F", "8h", 0.2747, 0.2747, 0]], "relaxed_in": "r²SCAN+U (U = 1.7 eV on Mn)", "starting_structure": "a measured one from the Crystallography Open Database"}, "ground_state": {"method": "r²SCAN+U", "program": "dft", "energy_above_hull_meV_per_atom": 0, "magnetic_order": "ferromagnetic", "kind_of_order_is_decided_in_this_method": false}, "notes_on_the_results": {"notes": ["These values may be far off, even in sign, since it is an insulator whose Mn has 4 of one spin's d orbitals, and none of the other's, over 80% full.", "Spin–orbit coupling is added to the collinear state by second variation. In r²SCAN the spin moments within atomic spheres are Mn 3.27, F1 0.07 μB. This calculation leaves out the U, so its moments and gap differ from the ground state's. Without spin–orbit coupling, and on a rough k-mesh, the gap is about 1.2 eV.", "The easy axis comes out as c. Spins at right angles to it, along a, cost 0.72 meV per magnetic atom more, so K = 0.77 MJ/m³.", "In meV per magnetic atom, the energy along a less that along c is made of +0.72 from spin–orbit coupling in second variation and +0.00 from the dipolar fields between the atoms (without a sample's shape). Half the change in each element's spin–orbit energy is Rb +0.00, Na +0.00, Mn +0.78, F −0.06. That splits what two elements cause together equally between them, and would add up to the first part if second order were exact.", "Orbital moments are means over a site's atoms, projected on orthogonalised (Löwdin) atomic orbitals, in second variation, and positive where parallel to the atom's spin.", "The dipolar part is summed over the spin density of the run without spin–orbit coupling. It leaves out each atom's field on itself, taking an atom to be all the points that lie nearest to it. With touching spheres as the atoms, it would be +0.02 meV per magnetic atom, in place of +0.00.", "In its projected form, r²SCAN sees the spin density only along the direction that is being tested, so a tilt of the spins away from that direction has no exchange field.", "The finest k-mesh has 600 points, with a smearing of 0.05 eV. The directions are compared by their free energies at that smearing. The PAW data and the cutoff, of 627 eV, are the defaults of the DFT code.", "The remaining notes are on the crystal's structure and ground state.", "The magnetic order is undecided, since the lowest states are too close to rank with confidence.", "The gap depends on the order: in r²SCAN+U and on the same k-points, another state, with opposed spins and no net moment, has a gap that is 0.16 eV wider."]}, "run_times": {"this_property": ["r²SCAN single point (10 atoms, 75 k-points, spin-polarised): 9 s on 4 vCPUs (Intel Xeon).", "NumPy and SciPy, dipolar sum over the spin density: 8 s on 4 vCPUs (Intel Xeon).", "r²SCAN single point with force-theorem magnetic anisotropy, continued from the converged state (10 atoms, 75 k-points, 600-point k-mesh for the non-self-consistent bands, spin-polarised): 59 s on 4 vCPUs (Intel Xeon).", "Together these used 5.1 vCPU-minutes."]}}